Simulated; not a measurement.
{"molecule": "OsS3", "what": "How osmium trisulfide ionises, takes up an electron and breaks into ions, in the gas", "formula": "OsS3", "about": "Each species is calculated as one molecule in vacuum, in its lowest form found. Molecules are chosen to fill series, and some have never been made.", "series": ["The ions of MS3, in the gas", "The ions of OsSₙ, in the gas", "Ions by the loss of S from MS3, in the gas", "Ions by the loss of S from OsSₙ, in the gas"], "method": {"program": "PySCF 2.15.1, with density fitting. Our own code converges most of its orbitals, by direct minimisation, moves the atoms, and does some of its sums in a faster order.", "structures": "Relaxed in ωB97X-D3(BJ) and def2-TZVP (def2-SVP on C and H past 12 atoms), with core potentials beyond Kr, and with diffuse s and p functions for an anion. Differences of its forces gave the harmonic vibrations. Hirshfeld's charges and spins rest on spherical, spin-restricted Hartree–Fock atoms in their ground configurations, with fractional fillings.", "search": "A neutral's shapes, conformers and spins were searched with the learned potential OrbMol-v2, and then with DFT. Each ion was relaxed in its likely spins, first in def2-SVP, from the neutral's structure, from forms that the potential proposed and, with up to 8 atoms, from stretched and bent ones. It's the lowest form that any start reached, even if its bonds changed. Other isomers weren't searched for, and may lie lower.", "energies": "Differences of single points on those structures, with all electrons and scalar relativity (X2C), in x2c-TZVPPall with diffuse s, p and d functions (on H, x2c-TZVPall with a diffuse s). Each electronic state is the lowest found in ωB97X-D3(BJ), and the other methods start from it. Open shells are unrestricted, and so is a singlet where that was found to lower it. The main method is ωB97M-V, whose VV10 term is added after convergence, and B2GP-PLYP is a double hybrid. Each species has the spin that is lowest in ωB97M-V, unless all three other functionals put another lower. PBE0, and r²SCAN more so, tend to spread a hole or an extra electron too widely, which makes such ions too stable. An anion counts only if it holds its electron, in ωB97M-V and at its own structure, since the energy of one that doesn't depends on the basis.", "CCSD(T)": "On BHandHLYP's determinant of the same state, in x2c-QZVPPall with diffuse s to f functions (on H, x2c-TZVPPall with diffuse s and p). The empty orbitals are cut to the natural ones with fillings over about 10⁻⁴, and MP2 adds the rest. The valence is correlated, with the outer core of groups 1 to 12 and the filled d shell of groups 13 and 14. It isn't extrapolated to a complete basis.", "shared_terms": "Every method's value includes the same spin–orbit shift, from two-component X2C with Boettger's screening, in a split-valence basis, with 30% exact and 70% non-collinear Slater exchange, whose spin part is scaled where a transition metal's spin would otherwise change. In tests that scaling itself lowered a state by up to 0.14 eV (2% of an ionisation energy), and which states had it isn't recorded. The shift can also miss much of a degenerate level's lowering, which matters most in small radicals of heavy metals. Adiabatic values and thresholds are for 0 K, with the same unscaled zero-point energies. Vertical ones have none. An affinity is positive where the anion lies below the neutral."}, "checks_against_measurements": ["On 24 measured vertical ionisation energies of transition metals' compounds (d⁰ and d¹⁰ halides and oxides, metallocenes and two carbonyls), ωB97M-V is off by a mean of 0.22 eV (2.3%), which passes the limit of 5% that was set beforehand, as do its trends. It had no case like this one, so this counts as unchecked.", "On 23 measured adiabatic ionisation energies of transition metals' compounds (small oxides, carbonyls, Cp compounds and three monofluorides), ωB97M-V is off by a mean of 0.22 eV (2.9%), which passes the limit of 5% that was set beforehand, as do its trends. It had no case like this one, so this counts as unchecked.", "On 36 measured adiabatic electron affinities of transition metals' compounds (mostly oxides and carbonyls, with only two halides), ωB97M-V is off by a mean of 0.20 eV (9.8%), which passes the limit of 12% that was set beforehand, as do its trends. It had no case like this one, so this counts as unchecked.", "On 14 measured vertical detachment energies (two thirds of them of metal halides' closed-shell anions), ωB97M-V is off by a mean of 0.13 eV (2.7%), but that is too few to judge. It gave no value for 1 more. Its mean signed error is -2.0%, and its largest is 0.22 eV. Its differences between related molecules are 17% off, and 5 of the 5 that are clearly not zero have the right sign. The other methods' mean errors are PBE0-D3(BJ) 11.1% on 14, r²SCAN-D4 15.0% on 14, B2GP-PLYP-D3(BJ) 5.4% on 14, CCSD(T) 1.2% on 14.", "On 16 measured thresholds of dissociative ionisation (of halomethanes, three hydrides and three carbonyls), ωB97M-V is off by a mean of 0.25 eV (2.1%), which passes the limit of 3% that was set beforehand, as do its trends. It had no case like this one, so this counts as unchecked.", "Vertical affinities and the other thresholds have no check of their own."], "check_of_the_search": "120 of these molecules, of up to 25 atoms, were drawn at random and calculated again from other starts, with twice the search. Of 63 main-group ones, 59 kept their ionisation energies and adiabatic affinity within 0.05 eV (about 0.5% of an ionisation energy), and in 1 a value changed by over 0.2 eV or only one search found the ion. Of 57 with a transition metal, 54 kept their ionisation energies and adiabatic affinity within 0.05 eV (about 0.5% of an ionisation energy), and in none a value changed by over 0.2 eV or only one search found the ion.", "check_in_a_second_code": "Psi4 1.11 repeated ωB97M-V's single points for 56 small molecules drawn at random, from its own first guess and with no search for the electronic state. Of 99 adiabatic ionisation energies and affinities, 88 agree within 0.02 eV (about 0.2% of an ionisation energy, or 1% of an affinity), and 9 differ by over 0.1 eV. In 8 of those Psi4's total energies are the higher, as they would be if it stopped in a higher state. The median difference is 0.3 meV. ", "doubts": ["Some of these results are doubtful; see the notes after them."], "ionisation": {"vertical_ionisation_energy": {"eV": {"ωB97M-V": 9.66, "PBE0-D3(BJ)": 9.55, "r²SCAN-D4": 9.48, "B2GP-PLYP-D3(BJ)": 9.74, "CCSD(T)": 9.63}, "agreement": "They agree on its sign, and span 0.26 eV (3% of ωB97M-V's).", "of_which_eV": {"spin–orbit": 0.07}}, "adiabatic_ionisation_energy": {"eV": {"ωB97M-V": 9.44, "PBE0-D3(BJ)": 9.3, "r²SCAN-D4": 9.2, "B2GP-PLYP-D3(BJ)": 9.61, "CCSD(T)": 9.36}, "agreement": "They agree on its sign, and span 0.41 eV (4% of ωB97M-V's).", "of_which_eV": {"zero-point": 0.0, "spin–orbit": 0.03}}, "the_ion's_relaxation_from_the_neutral's_structure_in_ωB97M-V_eV": -0.19, "the_orbital_that_is_emptied_in_ωB97M-V": {"percent_on": {"Os 5d": 73, "Os 6s": 19, "S 3p": 8}, "rms_radius_Å": 1.3, "without_that_electron_it_is_a": "doublet"}}, "attachment": {"vertical_electron_affinity": {"eV": {"ωB97M-V": 2.57, "PBE0-D3(BJ)": 2.57, "r²SCAN-D4": 2.48, "B2GP-PLYP-D3(BJ)": 2.17, "CCSD(T)": 2.34}, "agreement": "They agree on its sign, and span 0.40 eV (16% of ωB97M-V's).", "of_which_eV": {"spin–orbit": 0.06}}, "adiabatic_electron_affinity": {"eV": {"ωB97M-V": 2.71, "PBE0-D3(BJ)": 2.72, "r²SCAN-D4": 2.67, "B2GP-PLYP-D3(BJ)": 2.38, "CCSD(T)": 2.56}, "agreement": "They agree on its sign, and span 0.34 eV (13% of ωB97M-V's).", "of_which_eV": {"zero-point": 0.02, "spin–orbit": 0.04}}, "anion's_vertical_detachment_energy": {"eV": {"ωB97M-V": 2.83, "PBE0-D3(BJ)": 2.8, "r²SCAN-D4": 2.7, "B2GP-PLYP-D3(BJ)": 2.33, "CCSD(T)": 2.54}, "agreement": "They agree on its sign, and span 0.50 eV (18% of ωB97M-V's).", "of_which_eV": {"spin–orbit": 0.03}}, "the_ion's_relaxation_from_the_neutral's_structure_in_ωB97M-V_eV": -0.14, "the_extra_electron's_orbital_in_the_relaxed_anion_in_ωB97M-V": {"percent_on": {"S 3p": 56, "Os 5d": 43}, "rms_radius_Å": 2.0, "without_that_electron_it_is_a": "singlet"}}, "breaking": {"a_threshold_is": "The least energy that an electron has to bring, for two parts at rest in their lowest forms. An ion can appear later than that, since no barrier or rate of breaking is calculated, and attachment happens only at the molecule's resonances, which aren't calculated either. A negative threshold means that the step gives out energy. To break a bond into neutrals or an ion pair, an electron usually has to excite the molecule first, which can take several eV more than the energy given. Only the breaks that are listed were calculated, and another, such as one within a ligand or the loss of H2 or HX, may need less.", "breaks": [{"parts": [{"species": "OsS2", "name": "osmium disulfide", "spins": {"OsS2": "triplet", "OsS2⁺": "doublet", "OsS2⁻": "doublet"}, "in_ωB97M-V_eV": {"adiabatic ionisation energy": 8.71, "adiabatic electron affinity": 3.03}}, {"species": "S", "name": "sulfur atom", "spins": {"S": "triplet", "S⁺": "quartet", "S⁻": "doublet"}, "in_ωB97M-V_eV": {"adiabatic ionisation energy": 10.38, "adiabatic electron affinity": 2.13}}], "thresholds": [{"bond dissociation energy at 0 K": "OsS3 → OsS2 + S", "eV": {"ωB97M-V": 4.68, "PBE0-D3(BJ)": 4.85, "r²SCAN-D4": 5.07, "B2GP-PLYP-D3(BJ)": 5.3, "CCSD(T)": 4.91}, "agreement": "They agree on its sign, and span 0.62 eV (13% of ωB97M-V's).", "of_which_eV": {"zero-point": -0.06, "spin–orbit": -0.12}}, {"dissociative ionisation": "e⁻ + OsS3 → OsS2⁺ + S + 2 e⁻", "eV": {"ωB97M-V": 13.39, "PBE0-D3(BJ)": 13.52, "r²SCAN-D4": 13.67, "B2GP-PLYP-D3(BJ)": 13.74, "CCSD(T)": 13.46}, "agreement": "They agree on its sign, and span 0.35 eV (3% of ωB97M-V's).", "of_which_eV": {"zero-point": -0.05, "spin–orbit": -0.24}, "dissociation_energy_of_OsS3⁺_into_these_in_ωB97M-V_eV": 3.95}, {"dissociative ionisation": "e⁻ + OsS3 → OsS2 + S⁺ + 2 e⁻", "eV": {"ωB97M-V": 15.06, "PBE0-D3(BJ)": 15.24, "r²SCAN-D4": 15.44, "B2GP-PLYP-D3(BJ)": 15.56, "CCSD(T)": 15.16}, "agreement": "They agree on its sign, and span 0.50 eV (3% of ωB97M-V's).", "of_which_eV": {"zero-point": -0.06, "spin–orbit": -0.12}, "dissociation_energy_of_OsS3⁺_into_these_in_ωB97M-V_eV": 5.62}, {"dissociative attachment": "e⁻ + OsS3 → OsS2⁻ + S", "eV": {"ωB97M-V": 1.64, "PBE0-D3(BJ)": 2.0, "r²SCAN-D4": 2.33, "B2GP-PLYP-D3(BJ)": 2.53, "CCSD(T)": 1.99}, "agreement": "They agree on its sign, and span 0.89 eV (54% of ωB97M-V's).", "of_which_eV": {"zero-point": -0.07, "spin–orbit": -0.39}, "dissociation_energy_of_OsS3⁻_into_these_in_ωB97M-V_eV": 4.35}, {"dissociative attachment": "e⁻ + OsS3 → OsS2 + S⁻", "eV": {"ωB97M-V": 2.55, "PBE0-D3(BJ)": 2.78, "r²SCAN-D4": 2.94, "B2GP-PLYP-D3(BJ)": 3.29, "CCSD(T)": 2.89}, "agreement": "They agree on its sign, and span 0.74 eV (29% of ωB97M-V's).", "of_which_eV": {"zero-point": -0.06, "spin–orbit": -0.14}, "dissociation_energy_of_OsS3⁻_into_these_in_ωB97M-V_eV": 5.26}, {"ion pair": "e⁻ + OsS3 → OsS2⁺ + S⁻ + e⁻", "eV": {"ωB97M-V": 11.26, "PBE0-D3(BJ)": 11.45, "r²SCAN-D4": 11.54, "B2GP-PLYP-D3(BJ)": 11.73, "CCSD(T)": 11.43}, "agreement": "They agree on its sign, and span 0.47 eV (4% of ωB97M-V's).", "of_which_eV": {"zero-point": -0.05, "spin–orbit": -0.25}}]}], "notes": ["In ωB97M-V the lowest dissociative ionisation here is e⁻ + OsS3 → OsS2⁺ + S + 2 e⁻, at 13.39 eV. It's the lowest in the other methods too.", "In ωB97M-V the lowest dissociative attachment here is e⁻ + OsS3 → OsS2⁻ + S, at 1.64 eV. It's the lowest in the other methods too."]}, "structures": [{"species": "OsS3", "spin": "singlet", "spins_relaxed": ["singlet", "triplet"], "starts_relaxed": {"by the learned potential": 34, "by DFT": 10}, "in_ωB97X-D3(BJ)": {"parts": [{"part": "Os", "count": 1, "Hirshfeld_charge_e": 0.17}, {"part": "S", "count": 3, "distances_Å": {"Os–S": 2.051}, "Hirshfeld_charge_e": -0.06}], "angles_degrees": {"S–Os–S": [120]}, "zero_point_energy_eV": 0.139, "harmonic_wavenumbers_cm⁻¹": "102 172 172 591 600 600", "atoms_Å": "Os 0.000 0.000 0.000; S 0.464 -1.995 0.114; S -1.854 0.586 -0.655; S 1.389 1.408 0.544"}}, {"species": "OsS3⁺", "spin": "doublet", "⟨S²⟩_in_ωB97M-V": 0.76, "starts_relaxed": {"by the learned potential": 18, "by DFT": 7}, "in_ωB97X-D3(BJ)": {"parts": [{"part": "Os", "count": 1, "Hirshfeld_charge_e": 0.46, "Hirshfeld_spin": 0.54}, {"part": "S", "count": 3, "distances_Å": {"Os–S": 2.045}, "Hirshfeld_charge_e": 0.18, "Hirshfeld_spin": 0.15}], "angles_degrees": {"S–Os–S": [114]}, "zero_point_energy_eV": 0.141, "harmonic_wavenumbers_cm⁻¹": "145 189 190 574 574 603", "atoms_Å": "Os 0.000 0.000 0.000; S 0.626 -1.886 -0.480; S -1.670 0.599 -1.017; S 1.498 1.391 0.020"}}, {"species": "OsS3⁻", "spin": "doublet", "⟨S²⟩_in_ωB97M-V": 0.78, "spins_relaxed": ["doublet", "quartet"], "electronic_energies_of_other_low_spins_over_this_one_eV": {"quartet": {"ωB97M-V": 0.55, "PBE0-D3(BJ)": 0.48, "r²SCAN-D4": 0.57, "B2GP-PLYP-D3(BJ)": 0.78}}, "starts_relaxed": {"by the learned potential": 36, "by DFT": 14}, "in_ωB97X-D3(BJ)": {"parts": [{"part": "Os", "count": 1, "Hirshfeld_charge_e": 0.01, "Hirshfeld_spin": 0.49}, {"part": "S", "count": 2, "distances_Å": {"Os–S": 2.106}, "Hirshfeld_charge_e": -0.36, "Hirshfeld_spin": 0.31}, {"part": "S", "count": 1, "distances_Å": {"Os–S": 2.08}, "Hirshfeld_charge_e": -0.29, "Hirshfeld_spin": -0.11}], "angles_degrees": {"S–Os–S": [115, 123]}, "zero_point_energy_eV": 0.12, "harmonic_wavenumbers_cm⁻¹": "99 105 168 475 537 555", "atoms_Å": "Os 0.000 0.000 0.000; S 0.559 -2.023 0.169; S -1.882 0.590 -0.662; S 1.490 1.382 0.552"}}], "notes_on_the_results": {"doubts": ["CCSD(T) is unsure, since its triples move it by 0.62 eV for e⁻ + OsS3 → OsS2 + S⁺ + 2 e⁻ (and over 0.6 eV for 1 more threshold).", "The spin–orbit shift, which is only rough for a transition metal's ions, is 0.39 eV for e⁻ + OsS3 → OsS2⁻ + S.", "In the reference determinant of B2GP-PLYP-D3(BJ), OsS3⁺ is a mixture of spins (⟨S²⟩ is 1.02, against 0.75 for a pure doublet), which makes B2GP-PLYP-D3(BJ) less sure.", "In the reference determinant of CCSD(T), OsS2⁺ is a mixture of spins (⟨S²⟩ is 0.97, against 0.75 for a pure doublet), which makes CCSD(T) and B2GP-PLYP-D3(BJ) less sure."]}, "run_times": ["search over shapes, conformers and spins, with the learned potential OrbMol-v2, 2 runs (3 to 4 atoms): 12 to 14 s each on 4 vCPUs (AMD EPYC).", "ωB97X-D3(BJ) relaxations of a neutral species, with its vibrations, and its single points in four functionals and with spin–orbit coupling, and its ions at that structure, its Hartree–Fock orbitals and its dipole in small fields, in PySCF, 3 runs (1 to 4 atoms): 23 to 1,139 s each on 4 vCPUs (AMD EPYC).", "CCSD(T) in a quadruple-zeta basis, in PySCF, 6 runs (4 atoms): 115 to 879 s each on 16 vCPUs (AMD EPYC, Intel Xeon).", "search over the ions' shapes, conformers and spins, with the learned potential OrbMol-v2, 2 runs (3 to 4 atoms): 28 s each on 4 vCPUs (AMD EPYC).", "ωB97X-D3(BJ) relaxations of a cation, with its vibrations, and its single points in four functionals and with spin–orbit coupling, in PySCF, 3 runs (1 to 4 atoms): 10 to 674 s each on 4 vCPUs (AMD EPYC).", "ωB97X-D3(BJ) relaxations of an anion, with its vibrations, and its single points in four functionals and with spin–orbit coupling, in PySCF, 3 runs (1 to 4 atoms): 16 to 1,166 s each on 4 vCPUs (AMD EPYC, Intel Xeon).", "CCSD(T) in a quadruple-zeta basis, in PySCF, 6 runs (3 atoms): 235 to 575 s each on 8 vCPUs (AMD EPYC).", "CCSD(T) in a quadruple-zeta basis, in PySCF, 3 runs (1 atoms): 6 to 7 s each on 4 vCPUs (AMD EPYC).", "a repeat of a neutral's Hartree–Fock orbitals, in PySCF (4 atoms): 22 s on 16 vCPUs (Intel Xeon)."]}